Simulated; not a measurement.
{"formula": "YAlSe3", "space_group": "Pm", "property": "surface energy and band edges", "of": {"face": "(1 0 -1)", "terminations": ["Y, with Se at 0.58 Å beneath it as cut", "2 Se, with Se at 0.84 Å beneath it as cut"]}, "method": {"name": "r²SCAN+rVV10 on a slab", "program": "dft"}, "notes": ["The cut breaks 4.8 Y–Se (2.97 Å) bonds per nm², for the two new faces together.", "The slab's two sides differ, so its energy and stress are their means, and any pair of numbers is in the order of the terminations.", "The slab is bare and stoichiometric. A learned potential (PET-OMat) chose its cut.", "The remaining notes are on the crystal's structure and ground state.", "The gap in r²SCAN+rVV10 is typically 20 to 30% too narrow, by our tests."], "caution": "Some of these results are doubtful; see the notes after them.", "values": {"mean_surface_energy_J_per_m2": null, "ionisation_energy_eV": null, "electron_affinity_eV": null}, "structure": {"cell": {"a": 7.256, "b": 3.887, "c": 10.224, "beta": 105.87}, "sites": [["Y", "1a", 0, 0, 0], ["Y", "1a", 0.0009, 0, 0.3758], ["Al", "1b", 0.2121, 0.5, 0.6527], ["Al", "1b", 0.5685, 0.5, 0.0159], ["Se", "1a", 0.3619, 0, 0.5849], ["Se", "1a", 0.6326, 0, 0.1611], ["Se", "1b", 0.127, 0.5, 0.2147], ["Se", "1b", 0.2325, 0.5, 0.8936], ["Se", "1b", 0.7407, 0.5, 0.8547], ["Se", "1b", 0.8812, 0.5, 0.5307]], "relaxed_in": "r²SCAN+rVV10", "starting_structure": "a calculated one from the Alexandria database", "slab": {"atoms": 30, "thickness_A": 19.8, "surface_cell": {"a": 3.89, "b": 10.8, "gamma": 90.0}}}, "ground_state": {"method": "r²SCAN+rVV10", "program": "dft", "energy_above_hull_meV_per_atom": 25, "magnetic_order": "none"}, "notes_on_the_results": {"notes": ["As cut, the slab has an electric field inside, from a polar cut or from charge that passes between its sides, and it wasn't relaxed. Another termination of this face needn't have one. Such a field tilts a slab's levels, and makes its energy depend on its thickness. So its figures are unreliable, and none is given as a value."], "on_the_method": {"known_error": "None applies, since it gives no value."}}, "run_times": {"this_property": ["The learned potential PET-OMat, first guess at the structure, which DFT may not use (10 atoms): 11 s on 4 vCPUs (AMD EPYC).", "The learned potential PET-OMat, screening and relaxations of candidate slabs, 5 runs (at most 128 atoms): from 45 s (1 face) to 5.4 min (13 faces) on 16 vCPUs, summing to 10 min.", "r²SCAN+rVV10 single point, 28 runs: from 10 s (20 atoms, 36 k-points) to 4.6 min (100 atoms, 28 k-points, cell with vacuum) on 16 vCPUs (AMD EPYC), summing to 35 min.", "r²SCAN+rVV10 single point, 7 runs: from 15 s (10 atoms, 48 k-points) to 32 s (10 atoms, 128 k-points) on 4 vCPUs (AMD EPYC), summing to 2.3 min.", "r²SCAN+rVV10 single point (10 atoms, 756 k-points): 58 s on 16 vCPUs (Intel Xeon).", "r²SCAN+rVV10 single point, 2 runs: 4 s (10 atoms, 840 k-points) and 5 s (30 atoms, 42 k-points, cell with vacuum) on one H100 GPU.", "r²SCAN+rVV10 relaxation in a fixed cell, 2 runs (30 atoms, cell with vacuum): 38 s (5 k-points, 8 steps) and 60 s (20 k-points, 4 steps) on 16 vCPUs (AMD EPYC).", "r²SCAN+rVV10 relaxation in a fixed cell, 5 runs (cell with vacuum): from 70 s (30 atoms, 10 k-points, 8 steps) to 4.3 min (100 atoms, 6 k-points, 8 steps) on 16 vCPUs (AMD EPYC), summing to 12 min.", "r²SCAN+rVV10 single point with band energies, 3 runs (cell with vacuum): from 2.2 min (50 atoms, 16 k-points, bands at 21 k-points) to 5.1 min (100 atoms, 6 k-points, bands at 14 k-points) on 16 vCPUs (AMD EPYC), summing to 9.8 min.", "r²SCAN+rVV10 single point with band energies, 2 runs (10 atoms, bands at 1 k-point): 12 s (30 k-points) and 14 s (36 k-points) on 4 vCPUs (AMD EPYC).", "HSE06 single point with band energies (10 atoms, 36 k-points, bands at 3 k-points): 22 s on 16 vCPUs (AMD EPYC).", "HSE06 single point, 3 runs (cell with vacuum): from 2.1 min (60 atoms, 2 k-points) to 5.0 min (30 atoms, 12 k-points) on 16 vCPUs (AMD EPYC), summing to 9.3 min.", "Together these used 21 vCPU-hours and 9 s of an H100.", "These runs were for 7 cuts of its faces together."]}}